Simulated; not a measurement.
{"formula": "BaCa2Mg", "space_group": "P4/mmm", "property": "magnetic ground state among collinear orders", "method": {"name": "r²SCAN", "program": "dft", "known_error": "On metals with no moment on V to Ni or in an f shell in our tests, it told rightly whether a magnet has a net moment or is an antiferromagnet in 4 of 7, gave moments to 7 of 18 that have no magnetic order, and made weak magnets' moments several times too large. Its competing phases and elements may have used any of our builds. Put on one zero, their energies agreed within 0.13 meV per atom in nine of ten, but about one magnetic run in fifty ended in another state."}, "notes": ["The moments are spins alone, and a site's is that within a sphere whose radius is about 0.4 of its atom's shortest bond."], "caution": "Some of these results are doubtful; see the notes after them.", "values": {"magnetic_order": "antiferromagnetic", "kind_of_order_is_decided_in_this_method": true, "net_moment_μB_per_formula_unit": 0.0}, "structure": {"cell": {"a": 3.996, "c": 10.66}, "sites": [["Ba", "1a", 0, 0, 0], ["Ca", "2h", 0.5, 0.5, 0.3128], ["Mg", "1b", 0, 0, 0.5]], "relaxed_in": "r²SCAN", "starting_structure": "a calculated one from the Alexandria database"}, "ground_state": {"method": "r²SCAN", "program": "dft", "energy_above_hull_meV_per_atom": 44}, "notes_on_the_results": {"notes": ["By their coarse meshes of k-points, the list's energies can be several meV off.", "Another structure of this formula, one from Alexandria in space group P4mm, lies 13 meV per atom below the crystal.", "Spins are parallel out to 8.93 Å, and opposed in all of the Ba–Ba pairs at 10.66 Å and in none at 11.30 Å. The spins form alternating (001) layers, 10.7 Å apart. Only some starts reach its moments, and DFT often gives such a metal moments that the real one lacks, so this one's may not be real.", "This is the lowest state found from five collinear starts. The list's distances and energies, per Ba, are from rougher runs with fewer k-points, on the structure relaxed from parallel spins. With the two compared states relaxed and with the full k-points, this state lies 11.8 meV per Ba below the state without moments."]}}